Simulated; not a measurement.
{"formula": "Ba4Sr3Mg2", "space_group": "C2/m", "property": "magnetic ground state among collinear orders", "method": {"name": "r²SCAN", "program": "dft", "known_error": "On metals with no moment on V to Ni or in an f shell in our tests, it told rightly whether a magnet has a net moment or is an antiferromagnet in 4 of 7, gave moments to 7 of 18 that have no magnetic order, and made weak magnets' moments several times too large. Its competing phases and elements may have used any of our builds. Put on one zero, their energies agreed within 0.13 meV per atom in nine of ten, but about one magnetic run in fifty ended in another state."}, "notes": ["The moments are spins alone, and a site's is that within a sphere whose radius is about 0.4 of its atom's shortest bond.", "A label such as Ba1 counts that element's sites, in the structure's order.", "The polarisation is averaged over about 0.1 eV, and is negative since it favours the spin of the negative moments."], "caution": "Some of these results are doubtful; see the notes after them.", "structure": {"cell": {"a": 19.318, "b": 6.313, "c": 8.243, "beta": 112.62}, "sites": [["Ba", "4i", 0.223, 0, 0.2736], ["Ba", "4i", 0.4487, 0, 0.6866], ["Sr", "2a", 0, 0, 0], ["Sr", "4i", 0.1294, 0, 0.7163], ["Mg", "4i", 0.3517, 0, 0.0106]], "relaxed_in": "r²SCAN", "starting_structure": "a calculated one from the Alexandria database"}, "values": {"magnetic_order": "ferrimagnetic", "kind_of_order_is_decided_in_this_method": true, "net_moment_μB_per_formula_unit": 0.03, "magnetisation_T": 0.001, "site_moments_μB": {"Ba1": -0.06, "Ba2": 0.04}, "spin_polarisation_at_fermi_level_percent": -4, "list_of_orders": [{"order": "weak moments", "energy_meV_per_magnetic_atom": 0}, {"order": "no moments", "energy_meV_per_magnetic_atom": 14.8}]}, "ground_state": {"method": "r²SCAN", "program": "dft", "energy_above_hull_meV_per_atom": 66}, "notes_on_the_results": {"notes": ["By their coarse meshes of k-points, the list's energies can be several meV off.", "Spins are parallel out to 4.25 Å, and opposed in all of the Ba1–Ba2 pairs at 4.38 Å and in all at 4.68 Å. DFT often gives a metal weak moments that the real one lacks, so this one's may not be real.", "This is the lowest state found from two collinear starts. The list's distances and energies, per Ba, are from rougher runs with fewer k-points, on the structure relaxed from parallel spins. With the two compared states relaxed and with the full k-points, the best other state whose large spins aren't parallel, which has no moments, lies 13.7 meV per Ba higher."]}}